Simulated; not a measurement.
{"formula": "GaTe", "space_group": "R3m", "property": "Seebeck coefficient against doping and temperature", "of": {"carriers": "electrons"}, "method": {"name": "Boltzmann equation at a constant relaxation time, on r²SCAN's bands with spin–orbit coupling and without rVV10", "program": "The DFT code and BoltzTraP2 26.3.1", "known_error": "In our tests on 18 doped crystals with gaps under 1 eV in r²SCAN, it missed 76 measured coefficients by 24 μV/K in the median, and nine in ten by under 100. Our checks add no k-points between the lines that a note describes, so a value can occasionally be off by several times what they show, above all where many bands cross near an edge, as in a supercell."}, "notes": ["Each mass is that of one parabolic band with as many electrons and the same conductivity or Seebeck coefficient. Those are of the electrons alone, and count the undoped crystal's own among them.", "The values without an axis are for grains of all orientations side by side.", "While one sign of carrier conducts, the coefficient depends on how the relaxation time changes with energy, and not on its length. The second set of values has scattering in proportion to the density of states, which in doped crystals missed measurements by more, nearly always falling short, and sometimes had the wrong sign.", "Doping only moves the Fermi level in the static crystal's bands, which is crude at 10²¹ per cm³. Phonon drag and polarons are left out, and whether the crystal can be so doped or so heated isn't calculated.", "The remaining notes are on the crystal's structure and ground state.", "Without spin–orbit coupling, a narrow gap in r²SCAN+rVV10 of a compound of Sb, Te, Hg or Tl can be too wide as well as too narrow."], "caution": "Some of these results are doubtful; see the notes after them.", "structure": {"cell": {"a": 4.071, "c": 25.381}, "sites": [["Ga", "3a", 0, 0, 0], ["Ga", "3a", 0, 0, 0.0956], ["Te", "3a", 0, 0, 0.2839], ["Te", "3a", 0, 0, 0.4785]], "relaxed_in": "r²SCAN+rVV10", "starting_structure": "a calculated one from the Alexandria database"}, "values": {"net_doping_per_cm3": [1e+18, 1e+19, 1e+20, 1e+21], "seebeck_coefficient_microvolt_per_K": {"300 K": [-438, -245, -87, -30], "600 K": [-507, -333, -153, -57], "900 K": [-193, -370, -206, -83]}, "seebeck_coefficient_with_scattering_by_density_of_states_microvolt_per_K": {"300 K": [-393, -202, -55, -12], "600 K": [-428, -280, -103, -13], "900 K": [13, -286, -141, -22]}, "seebeck_coefficient_by_axis_microvolt_per_K": {"a": {"300 K": [-440, -246, -88, -35], "600 K": [-523, -336, -158, -64], "900 K": [-360, -389, -214, -91]}, "c": {"300 K": [-434, -241, -83, -4], "600 K": [-467, -324, -142, -18], "900 K": [55, -320, -182, -41]}}, "conductivity_over_relaxation_time_1e18_per_ohm_m_s": {"300 K": [0.1, 1.0, 9.5, 66], "600 K": [0.099, 0.95, 9.1, 65], "900 K": [0.27, 0.92, 8.5, 63]}, "conductivity_over_relaxation_time_by_axis_1e18_per_ohm_m_s": {"a": {"300 K": [0.11, 1.1, 10, 83], "600 K": [0.11, 1.0, 9.9, 82], "900 K": [0.24, 1.0, 9.5, 79]}, "c": {"300 K": [0.089, 0.88, 8.0, 33], "600 K": [0.085, 0.8, 7.4, 32], "900 K": [0.33, 0.74, 6.4, 31]}}, "undoped_seebeck_coefficient_microvolt_per_K": {"300 K": null, "600 K": -54, "900 K": -62}, "undoped_seebeck_coefficient_with_scattering_by_density_of_states_microvolt_per_K": {"300 K": 476, "600 K": 200, "900 K": 122}, "undoped_seebeck_coefficient_by_axis_microvolt_per_K": {"a": {"300 K": -509, "600 K": -338, "900 K": -274}, "c": {"300 K": 458, "600 K": 239, "900 K": 177}}, "undoped_conductivity_over_relaxation_time_1e18_per_ohm_m_s": {"300 K": 4.8e-05, "600 K": 0.025, "900 K": 0.26}, "undoped_conductivity_over_relaxation_time_by_axis_1e18_per_ohm_m_s": {"a": {"300 K": 3.5e-05, "600 K": 0.019, "900 K": 0.2}, "c": {"300 K": 7.4e-05, "600 K": 0.037, "900 K": 0.36}}, "undoped_carriers_of_each_sign_per_cm3": {"300 K": 230000000000000.0, "600 K": 1.3e+17, "900 K": 1.5e+18}, "fermi_level_above_the_conduction_band_bottom_eV": {"300 K": [-0.07, 0.0, 0.11, 0.42], "600 K": [-0.19, -0.07, 0.09, 0.41], "900 K": [-0.28, -0.15, 0.05, 0.39]}, "conductivity_mass_in_electron_masses": {"300 K": [0.28, 0.28, 0.3, 0.42], "600 K": [0.29, 0.3, 0.31, 0.43], "900 K": [0.32, 0.32, 0.33, 0.45]}, "seebeck_mass_in_electron_masses": {"300 K": [0.65, 0.65, 0.66, 1.0], "600 K": [0.66, 0.66, 0.68, 0.96], "900 K": [0.7, 0.7, 0.73, 0.97]}, "highest_power_factor_over_relaxation_time_1e10_W_per_m_K2_s": {"300 K": 7.8, "600 K": 22, "900 K": 44}, "doping_at_that_power_factor_per_cm3": {"300 K": 4e+19, "600 K": 1e+20, "900 K": 7e+20}, "seebeck_coefficient_at_that_power_factor_microvolt_per_K": {"300 K": -136, "600 K": -131, "900 K": -94}, "with_a_coefficient_of_at_least_100_microvolt_per_K": {"highest_power_factor_over_relaxation_time_1e10_W_per_m_K2_s": {"900 K": 44}, "doping_at_that_power_factor_per_cm3": {"900 K": 6e+20}, "seebeck_coefficient_at_that_power_factor_microvolt_per_K": {"900 K": -100}}, "gap_of_these_bands_eV": 0.54}, "ground_state": {"method": "r²SCAN+rVV10", "program": "dft", "energy_above_hull_meV_per_atom": 0, "magnetic_order": "none"}, "notes_on_the_results": {"notes": ["The undoped crystal's own electrons and holes change the coefficient by 10 μV/K or more up to 10¹⁸ per cm³ at 600 K and up to 10¹⁹ at 900 K, and the second set's often at heavier doping and lower temperature too. Those values hang on the gap, and on giving electrons and holes the same relaxation time. r²SCAN usually makes a gap too narrow. HSE06 gives these bands a gap of 0.87 eV.", "The bands have a gap of 0.54 eV, against a gap of 0.64 eV without spin–orbit coupling.", "Within 0.3 eV of their bottom, the conduction bands have minima at the zone-boundary point k = (0, 0.5, 1) (3 valleys). Here k is in the reciprocal axes of the conventional cell. Valleys with a barrier of under 15 meV between them count as one. Where two bands cross, the interpolation can make the crossing look like a valley.", "The sums count the calculated bands' states within 1.2 eV of the band edges, with BoltzTraP2's limit on the Fermi function's argument (fd._FD_XMAX) set to 60. For the second set, our script finds the mean squared velocity at each energy in bins of 0.005 meV, on up to eight randomly shifted k-meshes.", "BoltzTraP2 interpolated the bands from 1,294 k-points that symmetry leaves distinct, and misses further points near the edges by about 1 meV. The crystal's lattice planes lie up to 8.5 Å apart, so each k-point near a band edge was put on a line of 16 across the zone, at right angles to those planes. As a check, the sums were repeated with lines of half as many, and with a Fourier series that is smoother from one line to the next, each time with other random shifts. That changes the given tables of Seebeck coefficients and conductivities by 4% or less, with a coefficient's size taken as at least 86 μV/K and at most 500. Any that it changes by over 5%, or doesn't give, is null, as is an axis's coefficient wherever its conductivity is. So is any mass or power factor that rests on one, or itself changes by over 10%, or whose best doping isn't settled.", "The undoped values hang on the gap, and the coefficient above all on the assumption that electrons and holes have the same relaxation time. At 600 and 900 K the two sets disagree even in its sign, so the bands alone don't settle it. At 300 K they hold only for a perfect crystal, since a real one's defects can outnumber so few carriers.", "The highest power factor is sought among the dopings of 10¹⁷ to 10²¹ per cm³ that give the coefficient the carriers' own sign, and leave the Fermi level within 0.5 eV of the gap. At 900 K its coefficient is under 100 μV/K in size, so the carriers' own conduction of heat would leave a poor thermoelectric."]}, "run_times": {"this_property": ["r²SCAN single point, 2 runs (4 atoms): 5 s (100 k-points) and 8 s (392 k-points) on 4 vCPUs (AMD EPYC).", "r²SCAN single point with band energies, 2 runs (4 atoms, 242 k-points): 11 s (bands at 38 k-points) and 16 s (bands at 150 k-points) on 4 vCPUs (AMD EPYC).", "r²SCAN+SOC single point with band energies, 2 runs (4 atoms, 196 k-points): 19 s (bands at 41 k-points) and 20 s (bands at 48 k-points) on 4 vCPUs (AMD EPYC).", "r²SCAN+SOC single point with band energies, 2 runs (4 atoms, 196 k-points): 12 s (bands at 98 k-points) and 14 s (bands at 91 k-points) on 16 vCPUs (AMD EPYC).", "r²SCAN+SOC single point with band energies, 5 runs (4 atoms, 196 k-points): from 71 s (bands at 212 k-points) to 7.8 min (bands at 213 k-points) on 4 vCPUs (Intel Xeon), summing to 16 min.", "BoltzTraP2, band interpolation and Boltzmann transport, 3 runs (4 atoms, 8 bands): from 44 s to 80 s (both of those: 1,294 irreducible k-points) on 4 vCPUs (Intel Xeon), summing to 3.0 min.", "BoltzTraP2, band interpolation and search for valleys (4 atoms, 8 bands, 238 irreducible k-points): 12 s on 4 vCPUs (AMD EPYC).", "Together these used 87 vCPU-minutes."]}}